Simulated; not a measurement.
{"formula": "NaFeCl4", "space_group": "P2_12_12_1", "property": "band gap", "method": {"name": "HSE06, without phonons or spin–orbit coupling", "program": "dft", "known_error": "In our tests on 44 magnetic insulators of 3d metals, HSE06 missed the measured gap, mostly an edge of absorption, by 0.7 eV on average, and was usually too wide."}, "notes": ["Excitations within a partly filled d shell can absorb light far below this gap.", "Coordinates of k are in the reciprocal axes of the conventional cell.", "The remaining notes are on the crystal's structure and ground state.", "r²SCAN+U+rVV10 can choose the wrong magnetic order, or give one to a crystal that really has none."], "caution": "The crystal's structure or ground state is in some doubt; see the notes after the results.", "structure": {"cell": {"a": 6.182, "b": 9.68, "c": 10.032}, "sites": [["Na", "4a", 0.0566, 0.0398, 0.1346], ["Fe", "4a", 0.0304, 0.7389, 0.7878], ["Cl", "4a", 0.14, 0.5586, 0.9034], ["Cl", "4a", 0.1695, 0.7327, 0.5849], ["Cl", "4a", 0.1732, 0.9277, 0.8786], ["Cl", "4a", 0.1715, 0.7572, 0.2137]], "relaxed_in": "r²SCAN+U+rVV10 (U = 2.5 eV on Fe)", "starting_structure": "a measured one from the Crystallography Open Database"}, "values": {"band_gap_eV": 3.62, "gap_type": "indirect, but nearly direct", "valence_top_at": "Γ", "conduction_bottom_at": "zone-boundary point k = (0.5, 0, 0.5)", "least_direct_gap_eV": 3.65, "least_direct_gap_at": "zone-boundary point k = (0.5, 0, 0.5)", "sizes_of_the_largest_moments_within_atomic_spheres_μB": {"Fe": 3.94, "Cl": 0.15}}, "ground_state": {"method": "r²SCAN+U+rVV10", "program": "dft", "energy_above_hull_meV_per_atom": 12, "band_gap_eV": 2.76, "magnetic_order": "antiferromagnetic"}, "notes_on_the_results": {"notes": ["The remaining notes are on the crystal's structure and ground state.", "Its volume ends 5% smaller than in the measured structure from which it began, which is beyond the usual error."]}, "run_times": {"this_property": ["HSE06 single point with band energies (24 atoms, 18 k-points, bands at 7 k-points, spin-polarised): 2.0 min on 32 vCPUs (AMD EPYC)."]}}